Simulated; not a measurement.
{"material": "amorphous SiO₂/largely crystalline HfO₂ with an oxide layer of 75% Dy and 25% Gd", "family": "dipole layers between amorphous silica and largely crystalline hafnia", "design": {"dopant": "Gd", "codopant": "Dy", "share": 75}, "added_cations_1e14_per_cm2": {"Dy": 5.44, "Gd": 1.81}, "method": "Learned potentials made this structure. NEP89 quenched the two films, and PET-MAD relaxed them, and then, with every mass set to 25 u, melted the middle of the stack at 5000 K, held it at 3200 K for 4.5 ps, cooled it to 1400 K in 9 ps and then to 100 K, and relaxed it. r²SCAN in VASP at 420 eV (PAW, Γ point, dipole correction) then relaxed it for up to 12 steps, towards 0.12 eV/Å. Atoms tagged 0 stayed where the potentials put them, and those tagged 2 moved as one body. A threshold shift is the vacuum step of a blank, which is the same stack with a layer of HfO₂, less this stack's. The learned potential is poor for open 4f shells, so it melted Y in place of Dy, and only the DFT relaxation tells the two apart. There Dy is trivalent, with its 4f electrons held in the core, so their levels are left out of the gap. The learned potential is poor for open 4f shells, so it melted Y in place of Gd, and only the DFT relaxation tells the two apart. There Gd is trivalent, with its 4f electrons held in the core, so their levels are left out of the gap. Our DFT code has no PAW file of Eu, Gd or Yb with 4f in the core, so VASP calculated these cells. The undoped ones are our DFT code's.", "check_against_measurements": "This method missed its check: for six elements, differences between mean shifts were 0.32 V off, where 0.25 was allowed and predicting no change gives 0.44. That supports a large change's direction, and not its size. The other quantities are unchecked. Measured with Dy alone, in other stacks: about −0.25 V from a 1 nm cap, of which an unknown share reached the interface (Van Elshocht et al., Journal of Vacuum Science and Technology B 27, 209, 2009). Measured with Gd alone, in other stacks: about −0.35 V from a cap of unknown dose, though +0.11 V without the gate's silicon overlayer (Caraveo-Frescas et al., Applied Physics Letters, 2012).", "limits": "There is no silicon channel, gate metal or fixed charge, and the layer was put at the interface by hand. The potentials have no explicit long-range electrostatics. PET-MAD's energies favour large dipoles more than r²SCAN's do, so it probably exaggerates differences between layers. The slab's free faces can set its gap. The melt's height is fixed by an assumed volume for each oxide, which the added thickness mostly repeats.", "note": "This is one small glass. Its step scatters from glass to glass by 0.6 to 1.2 V, depending on the layer, so only the mean of many is a prediction. A state's shares are of its weight inside VASP's PAW spheres, and another division would give other shares.", "caution": "Some of these results are doubtful; see the notes after them.", "zero_of_the_shifts": "The blank only adds HfO₂ to HfO₂, which should shift nothing, yet its vacuum step lies 0.26 ± 0.05 V from that of the stack with no layer, for an unknown cause. So the zero of these shifts is unsure by about that much, and those from the blank were mostly more negative than the measured ones.", "threshold_shift_of_all_cells_V": {"mean": -0.451, "standard_error": 0.075, "cells": 128, "mean_from_the_stack_with_no_layer": -0.186}, "r2SCAN": {"vacuum_step_hafnia_less_silica_eV": -2.087, "slab_gap_eV": 3.793, "highest_filled_state_shares": {"O": 0.94, "Si": 0.0, "Hf": 0.02, "Dy": 0.03, "Gd": 0.01}, "lowest_empty_state_shares": {"O": 0.14, "Si": 0.0, "Hf": 0.86, "Dy": 0.0, "Gd": 0.0}, "threshold_shift_V": 0.748, "largest_force_left_eV_per_angstrom": 0.298, "dopants": {"Dy": {"effective_coordination_number": 4.72, "oxygen_bond_angstrom": 2.226, "share_of_its_oxygens_on_Si": 0.5, "share_of_its_oxygens_on_Hf": 0.46}, "Gd": {"effective_coordination_number": 5.51, "oxygen_bond_angstrom": 2.283, "share_of_its_oxygens_on_Si": 0.7, "share_of_its_oxygens_on_Hf": 0.2}}, "Si_O_Si_bridges": 41, "oxygens_on_one_Si": 14, "O_O_bonds": 0}, "structure_from_the_learned_potentials": {"cell_angstrom": [10.5, 10.5, 30.0], "elements": "O Si O O O O Si O O O Si O O O Si O O Si O Si O Si O O O Si O Si Si O Si Si O O O O Si O O O O O Si O O O O O Si Si Si Si O O O O O O O O Si O O Si Si Si O O Si O Si O Hf O O O Hf Hf Hf O O O Hf Hf O O O Hf Hf O O Hf O O O O Hf O O Hf Hf Hf O O O O O O Hf O Hf O O O O O Hf O Hf Hf O Hf O Hf O O O O O O Hf O Hf O O O O O Hf Hf O O O O Dy O O O O O O Gd Dy O Dy Dy O Gd O O O Dy Dy O", "tags": "10101111011001011011101010001011110111000010000100101010010000010110110022222221112212211212111112211222112221112121212121212121221122121211121111111111111111111111", "positions_angstrom": [[5.69, 3.896, 12.742], [9.276, 6.598, 9.134], [2.666, 0.462, 11.479], [2.996, 5.014, 5.417], [8.646, 7.001, 13.066], [6.503, 9.527, 14.052], [1.276, 6.13, 14.975], [7.259, 8.63, 11.551], [1.563, 6.036, 7.148], [8.447, 6.42, 10.523], [1.978, 9.986, 12.587], [9.256, 2.443, 7.701], [2.486, 1.594, 9.141], [8.855, 10.068, 13.078], [8.118, 1.306, 7.59], [6.845, 0.585, 11.754], [1.18, 8.077, 17.517], [5.619, 5.34, 8.688], [1.142, 0.351, 13.739], [3.478, 0.673, 10.111], [8.907, 2.975, 13.179], [3.418, 9.474, 7.671], [3.669, 5.438, 12.229], [8.483, 7.932, 8.615], [3.005, 3.398, 13.873], [4.455, 5.193, 6.12], [5.246, 6.572, 5.757], [1.819, 4.564, 6.484], [3.004, 4.37, 17.004], [4.248, 5.209, 7.777], [2.51, 4.436, 12.765], [0.504, 3.399, 10.592], [3.298, 9.346, 13.347], [9.749, 4.343, 11.173], [0.328, 7.123, 9.08], [6.296, 6.348, 12.207], [7.314, 9.831, 12.648], [1.822, 3.721, 11.454], [0.644, 3.569, 8.988], [4.739, 2.2, 7.834], [10.146, 8.079, 6.706], [4.772, 8.794, 7.095], [7.656, 7.095, 11.758], [6.522, 4.073, 8.168], [7.016, 1.912, 6.556], [3.622, 9.763, 9.273], [6.17, 6.789, 8.215], [7.432, 2.859, 10.894], [5.922, 2.996, 7.077], [5.887, 7.631, 6.842], [6.583, 1.506, 10.452], [8.675, 8.676, 7.19], [3.493, 9.39, 15.938], [8.685, 10.321, 7.238], [10.131, 2.026, 10.96], [0.257, 4.085, 6.381], [2.465, 3.141, 7.005], [4.429, 4.628, 16.386], [2.119, 8.528, 7.524], [7.323, 1.287, 9.005], [10.026, 3.853, 7.834], [3.101, 0.407, 6.938], [5.366, 3.873, 5.818], [5.247, 5.141, 11.864], [0.922, 7.451, 7.587], [8.89, 2.963, 11.569], [4.944, 1.401, 10.338], [9.201, 5.213, 8.235], [3.37, 8.384, 14.631], [5.313, 5.111, 10.231], [3.167, 1.871, 7.686], [7.318, 8.254, 6.352], [9.796, 2.355, 23.054], [8.442, 9.359, 24.514], [3.191, 5.855, 24.524], [8.441, 5.854, 24.516], [9.809, 5.854, 23.047], [7.14, 4.102, 24.153], [9.809, 9.356, 23.045], [9.596, 5.881, 20.946], [2.511, 2.836, 16.987], [1.257, 0.208, 17.365], [1.894, 7.604, 24.154], [7.146, 7.605, 24.145], [4.258, 5.928, 20.805], [8.383, 0.619, 22.564], [5.992, 2.357, 24.582], [3.029, 0.561, 20.484], [8.451, 7.477, 20.398], [3.133, 4.097, 22.573], [4.4, 2.211, 20.89], [1.887, 0.607, 24.161], [1.88, 7.63, 14.736], [4.29, 9.42, 21.006], [6.501, 7.784, 20.048], [6.0, 6.981, 17.619], [6.005, 0.453, 15.596], [0.739, 2.355, 24.583], [5.662, 4.103, 22.769], [5.714, 1.952, 19.065], [5.642, 5.908, 19.18], [4.557, 5.855, 23.051], [0.413, 4.102, 22.771], [6.001, 5.86, 24.574], [9.46, 0.562, 18.604], [9.717, 2.282, 20.952], [3.146, 7.607, 22.57], [5.661, 0.609, 22.769], [4.545, 2.356, 23.061], [7.134, 5.263, 15.099], [5.688, 9.064, 18.735], [6.674, 0.122, 19.657], [6.002, 9.354, 24.575], [5.985, 1.788, 17.213], [5.672, 7.607, 22.757], [4.48, 1.455, 14.961], [7.14, 0.608, 24.153], [9.3, 7.732, 18.588], [4.556, 9.357, 23.053], [2.659, 9.38, 17.737], [3.183, 2.358, 24.542], [2.943, 7.743, 20.531], [8.384, 4.096, 22.565], [8.808, 4.045, 20.325], [0.75, 5.859, 24.578], [3.903, 7.951, 18.737], [3.19, 9.358, 24.525], [9.234, 9.334, 20.889], [0.413, 0.609, 22.77], [3.132, 0.619, 22.575], [10.076, 9.402, 17.579], [4.977, 3.932, 19.166], [1.888, 4.102, 24.16], [8.433, 2.357, 24.533], [1.827, 5.361, 16.291], [0.424, 7.606, 22.761], [10.005, 4.14, 18.728], [8.396, 7.607, 22.56], [8.508, 0.703, 20.365], [3.268, 3.939, 20.305], [4.127, 0.25, 18.725], [0.749, 9.352, 24.577], [2.638, 4.85, 18.55], [7.283, 1.751, 14.942], [0.527, 2.265, 17.971], [10.206, 6.41, 15.215], [9.519, 9.589, 15.748], [1.925, 9.484, 19.879], [0.153, 2.308, 15.817], [7.419, 5.427, 19.763], [4.494, 7.28, 14.697], [9.352, 1.208, 14.53], [0.571, 6.109, 18.44], [2.059, 2.319, 19.882], [2.322, 1.71, 15.058], [8.9, 5.041, 14.043], [7.447, 2.558, 19.858], [10.194, 8.494, 13.805], [1.559, 6.465, 20.245], [0.991, 8.82, 12.153], [1.331, 5.315, 13.558], [5.559, 3.5, 14.833], [6.392, 7.322, 15.529], [6.367, 9.405, 16.914]]}, "structure_after_r2SCAN": {"cell_angstrom": [10.5, 10.5, 30.0], "elements": "O Si O O O O Si O O O Si O O O Si O O Si O Si O Si O O O Si O Si Si O Si Si O O O O Si O O O O O Si O O O O O Si Si Si Si O O O O O O O O Si O O Si Si Si O O Si O Si O Hf O O O Hf Hf Hf O O O Hf Hf O O O Hf Hf O O Hf O O O O Hf O O Hf Hf Hf O O O O O O Hf O Hf O O O O O Hf O Hf Hf O Hf O Hf O O O O O O Hf O Hf O O O O O Hf Hf O O O O Dy O O O O O O Gd Dy O Dy Dy O Gd O O O Dy Dy O", "tags": "10101111011001011011101010001011110111000010000100101010010000010110110022222221112212211212111112211222112221112121212121212121221122121211121111111111111111111111", "positions_angstrom": [[5.771, 3.736, 12.698], [9.276, 6.598, 9.134], [2.768, 0.452, 11.484], [2.996, 5.014, 5.417], [8.795, 6.907, 13.052], [6.717, 9.333, 13.973], [1.601, 6.043, 14.902], [7.359, 8.498, 11.489], [1.563, 6.036, 7.148], [8.5, 6.318, 10.517], [2.242, 9.777, 12.472], [9.256, 2.443, 7.701], [2.486, 1.594, 9.141], [9.055, 9.916, 12.949], [8.118, 1.306, 7.59], [6.953, 0.462, 11.709], [1.736, 7.907, 17.35], [5.619, 5.34, 8.688], [1.409, -0.005, 13.727], [3.526, 0.683, 10.092], [9.037, 2.832, 13.211], [3.418, 9.474, 7.671], [3.784, 5.322, 12.281], [8.483, 7.932, 8.615], [2.89, 3.101, 13.676], [4.455, 5.193, 6.12], [5.246, 6.572, 5.757], [1.819, 4.564, 6.484], [3.425, 4.178, 16.785], [4.248, 5.209, 7.777], [2.602, 4.288, 12.678], [0.557, 3.369, 10.573], [3.626, 9.136, 13.11], [9.825, 4.276, 11.297], [0.328, 7.123, 9.08], [6.422, 6.208, 12.274], [7.494, 9.706, 12.57], [1.926, 3.728, 11.301], [0.644, 3.569, 8.988], [4.739, 2.2, 7.834], [10.146, 8.079, 6.706], [4.772, 8.794, 7.095], [7.75, 6.975, 11.779], [6.522, 4.073, 8.168], [7.016, 1.912, 6.556], [3.622, 9.763, 9.273], [6.17, 6.789, 8.215], [7.523, 2.778, 10.936], [5.922, 2.996, 7.077], [5.887, 7.631, 6.842], [6.636, 1.454, 10.471], [8.675, 8.676, 7.19], [3.952, 9.298, 15.687], [8.685, 10.321, 7.238], [10.224, 1.973, 10.939], [0.257, 4.085, 6.381], [2.465, 3.141, 7.005], [4.813, 4.382, 16.075], [2.119, 8.528, 7.524], [7.323, 1.287, 9.005], [10.026, 3.853, 7.834], [3.101, 0.407, 6.938], [5.366, 3.873, 5.818], [5.35, 5.029, 11.881], [0.922, 7.451, 7.587], [8.975, 2.853, 11.605], [5.0, 1.383, 10.351], [9.201, 5.213, 8.235], [3.76, 8.22, 14.43], [5.372, 5.11, 10.245], [3.167, 1.871, 7.686], [7.318, 8.254, 6.352], [10.338, 2.172, 22.833], [8.983, 9.176, 24.294], [3.733, 5.672, 24.303], [8.983, 5.671, 24.295], [10.351, 5.67, 22.826], [7.682, 3.919, 23.932], [10.351, 9.173, 22.824], [10.148, 5.709, 20.746], [2.885, 2.662, 16.813], [1.781, 0.027, 17.203], [2.436, 7.421, 23.933], [7.688, 7.422, 23.924], [4.772, 5.757, 20.617], [8.925, 0.436, 22.343], [6.533, 2.174, 24.361], [3.53, 0.418, 20.279], [8.977, 7.282, 20.202], [3.675, 3.914, 22.352], [4.938, 2.037, 20.686], [2.428, 0.424, 23.94], [2.257, 7.502, 14.607], [4.856, 9.242, 20.773], [7.045, 7.62, 19.807], [6.546, 6.566, 17.327], [6.207, 0.205, 15.501], [1.281, 2.172, 24.363], [6.204, 3.919, 22.548], [6.246, 1.847, 18.904], [6.198, 5.765, 18.987], [5.099, 5.672, 22.831], [0.955, 3.919, 22.55], [6.543, 5.677, 24.353], [9.968, 0.35, 18.438], [10.242, 2.104, 20.749], [3.687, 7.424, 22.349], [6.203, 0.426, 22.548], [5.087, 2.173, 22.84], [7.614, 5.009, 14.928], [6.136, 9.011, 18.717], [7.174, 0.028, 19.545], [6.544, 9.17, 24.354], [6.371, 1.626, 17.054], [6.214, 7.423, 22.537], [4.821, 1.365, 14.815], [7.682, 0.425, 23.932], [9.852, 7.558, 18.426], [5.098, 9.174, 22.832], [3.193, 9.21, 17.531], [3.724, 2.175, 24.321], [3.468, 7.564, 20.323], [8.926, 3.913, 22.344], [9.334, 3.883, 20.133], [1.292, 5.675, 24.357], [4.444, 7.782, 18.538], [3.732, 9.175, 24.305], [9.75, 9.157, 20.696], [0.955, 0.426, 22.549], [3.674, 0.436, 22.354], [10.619, 9.213, 17.427], [5.516, 3.792, 18.988], [2.43, 3.919, 23.939], [8.975, 2.174, 24.312], [2.232, 5.212, 16.14], [0.966, 7.422, 22.54], [10.521, 3.985, 18.56], [8.938, 7.424, 22.339], [9.035, 0.534, 20.178], [3.809, 3.793, 20.088], [4.612, 0.102, 18.549], [1.291, 9.169, 24.356], [3.16, 4.665, 18.354], [7.581, 1.385, 14.842], [0.965, 2.086, 17.835], [10.547, 6.34, 15.22], [9.933, 9.42, 15.663], [2.472, 9.312, 19.698], [0.492, 2.139, 15.752], [7.96, 5.28, 19.629], [4.847, 7.091, 14.561], [9.676, 1.019, 14.474], [1.067, 5.931, 18.247], [2.6, 2.157, 19.72], [2.669, 1.446, 14.955], [9.395, 4.937, 13.872], [8.014, 2.411, 19.609], [10.476, 8.37, 13.67], [2.099, 6.293, 20.03], [1.275, 8.62, 11.974], [1.461, 5.224, 13.482], [6.168, 3.266, 14.748], [6.796, 7.033, 15.29], [6.657, 9.186, 16.848]]}, "notes_on_the_results": {"known_limit": "Where our DFT code holds a lanthanide's 4f shell in the core, it uses pslibrary's PAW files with an added f projector. That projector was set by agreement with VASP, so a repeat in VASP isn't wholly independent. "}, "run_times": ["melt and quench of 2 cells with the learned potential PET-MAD, 64 runs (164 atoms): 3,601 to 6,739 s each on 4 vCPUs (AMD EPYC).", "r²SCAN relaxation in VASP, 128 runs (164 atoms): 1,107 to 6,938 s each on 16 vCPUs (AMD EPYC, Intel Xeon).", "HSE06 single point in VASP, 4 runs (164 atoms): 1,391 to 2,169 s each on 16 vCPUs (AMD EPYC, Intel Xeon)."]}